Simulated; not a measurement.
{"formula": "Hf2TiNiRh2Al3", "space_group": "Amm2", "property": "plasma frequency and Fermi velocity", "method": {"name": "r²SCAN", "program": "The DFT code and BoltzTraP2 26.3.1", "known_error": "In our tests on 28 metals, its plasma frequencies missed the measured ones by 13% in the median and were mostly too high, most of all in the magnets Fe and FeSn, at 1.7 and 2.6 times the measured."}, "notes": ["BoltzTraP2 interpolated the bands from 1695 irreducible k-points. The sums over the Fermi surface are at 300 K, without spin–orbit coupling. The plasma frequency is Drude's, unscreened. All electrons are taken to have one mean free path λ, which isn't calculated. Correlations that make electrons heavier are left out."], "structure": {"cell": {"a": 3.197, "b": 12.367, "c": 7.189}, "sites": [["Hf", "4d", 0, 0.1992, 0], ["Ti", "2a", 0, 0, 0.4065], ["Ni", "2a", 0, 0, 0.8054], ["Rh", "4e", 0.5, 0.1628, 0.3048], ["Al", "2b", 0.5, 0, 0.0631], ["Al", "4e", 0.5, 0.1237, 0.6706]], "relaxed_in": "r²SCAN", "starting_structure": "a calculated one from the Open Quantum Materials Database"}, "values": {"plasma_frequency_eV": 2.09, "rms_fermi_velocity_1e5_m_per_s": 2.67, "resistivity_times_mean_free_path_1e-16_ohm_m2": 33.8, "lowest_plasma_frequency_eV": 1.18, "highest_plasma_frequency_eV": 3.11, "resistivity_times_mean_free_path_along_best_axis_1e-16_ohm_m2": 17.6, "resistivity_times_mean_free_path_along_worst_axis_1e-16_ohm_m2": 84.8}, "ground_state": {"method": "r²SCAN", "program": "dft", "energy_above_hull_meV_per_atom": 31, "magnetic_order": "none"}, "notes_on_the_results": {"notes": ["The plasma frequency is 3.11 eV along a, 1.42 along b and 1.18 along c, with a root mean square of 2.09. On their own k-mesh, these sums have 0.37 states per eV and atom at the Fermi level.", "The resistivity times λ is 17.6 × 10⁻¹⁶ Ω m² along a, 49.8 along b and 84.8 along c, with a harmonic mean of 33.8."]}, "run_times": {"this_property": ["r²SCAN single point with band energies (9 atoms, 288 k-points, bands at 96 k-points): 30 s on 4 vCPUs (AMD EPYC).", "r²SCAN single point with band energies, 7 runs (9 atoms, 288 k-points): from 14 s (bands at 240 k-points) to 30 s (bands at 848 k-points) on 16 vCPUs (AMD EPYC), summing to 2.8 min.", "BoltzTraP2, band interpolation and Boltzmann transport, 4 runs (9 atoms, 5 bands): from 3 s (96 irreducible k-points) to 15 s (1,695 irreducible k-points) on 4 vCPUs (AMD EPYC), summing to 27 s.", "Together these used 48 vCPU-minutes."]}}